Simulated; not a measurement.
{"formula": "AgHg2AlS4", "space_group": "I-42m", "property": "point defect", "of": {"defect": "interstitial H"}, "method": {"name": "HSE06 supercell at one k-point, with the atoms held where r²SCAN left them after a search in PBEsol, and corrected for its size", "program": "VASP 6.6.1, with our DFT code for the band gap and the permittivities, and pydefect 0.10.1 for the correction", "known_error": "Hydrogen's levels were 0.09 eV from measured ones on average in eight semiconductors."}, "notes": ["Charges from +1 to −1 were calculated, in a supercell of 48 atoms whose images lie 10.8 Å apart. There, at one mean-value k-point, away from Γ, VASP relaxed eleven defect structures with PBEsol, and then, with r²SCAN, the best at each charge that the defect held. A relaxation stops, often at its first step in the second functional, once it is predicted to gain under 4 meV more in the first or 8 meV in the second, and that gain is counted. One that runs out of steps may have up to 50 meV left. The size correction (after Kumagai and Oba) uses a static permittivity of 12.3 to 17.8 by axis.", "Only its likeliest places were calculated, so a lower one may have been missed. Only the nearest neighbours are listed, so longer bonds may be left out.", "A shallow level's depth isn't the hybrid's own, since the model takes its mass and permittivity from the study in r²SCAN.", "The remaining notes are on the crystal's structure and ground state.", "r²SCAN puts Cu's and Ag's filled d levels too high, so such a compound's gap is typically 0.6 to 1.1 eV too narrow, and can close."], "caution": "Some of these results are doubtful; see the notes after them.", "values": {"host_band_gap_eV": 1.57, "stable_charges": [1, 0], "transition_levels": [{"charges": "+1/0", "above_valence_band_eV": 1.57, "below_conduction_band_eV": 0.0, "kind": "shallow donor"}]}, "structure": {"cell": {"a": 5.837, "c": 11.056}, "sites": [["Ag", "2a", 0, 0, 0], ["Hg", "4d", 0, 0.5, 0.25], ["Al", "2b", 0, 0, 0.5], ["S", "8i", 0.2283, 0.2283, 0.3865]], "relaxed_in": "r²SCAN", "starting_structure": "a calculated one, made by putting other elements into a structure from the Materials Project or the Crystallography Open Database and relaxing it with the learned potential PET-OMat"}, "ground_state": {"method": "r²SCAN", "program": "our DFT code", "energy_above_hull_meV_per_atom": 22, "magnetic_order": "none"}, "notes_on_the_results": {"notes": ["VASP then ran HSE06 on two of the defect's structures and on the perfect cell, with the atoms held. Those are the states that were stable in r²SCAN or might become so, and the hybrid hasn't tested any other charge. The valence-band top is the perfect cell's highest level, moved by r²SCAN's step from its k-point to the true top, and the gap of 1.6 eV is HSE06's by our DFT code. These values leave out spin–orbit coupling, which narrows the ground state's gap by 0.03 eV.", "As the Fermi level rises through the gap, the defect's charge goes from +1 to 0. (+1/0) is shallow: no deeper state of its electron was found, and a hydrogen-like model with a calculated band mass of 0.16 free-electron masses binds it by under 0.01 eV. No negative state was found to be stable in the gap.", "Counting from the valence-band top, the study from r²SCAN's energies, in the same gap, has (+1/0) shallow, under 0.01 eV from the conduction-band bottom by a hydrogen-like model.", "At a charge of +1, it has 1 S at 1.37 Å.", "In HSE06 some of the charge is in a band at a charge of 0, so that state is left out.", "These further numbers aren't settled. A state at a charge of 0 isn't counted, since some of the charge is in a band. If it is counted, then by HSE06's own states, at +1 and 0, (+1/0) lies 0.79 eV inside the conduction band. The energy of so spread an electron depends on the cell. At its one k-point, the perfect crystal's lowest empty level lies 0.98 eV above the conduction-band bottom, and the electron gains up to 0.12 eV by exchange with itself."]}, "run_times": {"this_property": ["Our DFT code, HSE06 single point with band energies (8 atoms, 75 k-points, bands at 2 k-points): 39 s on 16 vCPUs (AMD EPYC).", "Our DFT code, r²SCAN single point with band energies (8 atoms, 5×5×5 k-mesh, bands at 4 k-points): 10 s on 4 vCPUs (AMD EPYC).", "Our DFT code, r²SCAN DFPT Γ-point phonons, permittivity and Born charges with their ground state (8 atoms, 147 k-points, 8×8×8 k-mesh for the density and further k-points of its own for the field's response): 38 s on 16 vCPUs (AMD EPYC).", "Our DFT code, r²SCAN DFPT Γ-point phonons with their ground state (8 atoms, 432 k-points): 45 s on 16 vCPUs (AMD EPYC).", "pydefect, finite-size charge corrections, 12 runs: 2 to 3 s each on 4 vCPUs, summing to 29 s.", "Its runs, timed or not, include those on the perfect crystal, and the semilocal search for the defect's structures."]}}